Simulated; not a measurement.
{"formula": "SmCoH6", "space_group": "R-3m", "property": "relaxed structure and formation energy", "method": {"name": "r²SCAN", "program": "our DFT code", "known_error": "On compounds of trivalent lanthanides with 4f in the core in our tests, it missed measured volumes by 1.5% and five formation enthalpies by 0.1 eV per atom on average. Its competing phases and elements may have used any of our builds. Put on one zero, their energies agreed within 0.13 meV per atom in nine of ten, but about one magnetic run in fifty ended in another state."}, "notes": ["A learned potential took the relaxation's first steps, and DFT finished it. No distortion of lower symmetry was looked for, except any that an order of spins or orbitals brings, so the crystal may be unstable against one.", "The hull is built from a list of measured and predicted phases of these elements, in the same method. Most of those were relaxed by a learned potential and then loosely by DFT, which in a few left the potential's cell as it was.", "The formation energy leaves out zero-point energy, which matters with so much hydrogen.", "Our list of phases has no other structure of this formula, so none was compared.", "Sm is calculated as trivalent, with its 4f electrons held in the core, so their moment and levels are left out. Its PAW file is pslibrary's, regenerated with an added f projector that was set by agreement with VASP.", "Holding 4f in the core leaves false steps in formation energy from one lanthanide to the next. The energy above the hull mostly cancels these steps. A frozen 4f shell overstates the lanthanides' contraction. In our r²SCAN tests against measured cells, insulators' volumes were typically 2% too large with Pr or Nd and 1 to 2% too small with Dy to Tm, against 0.5% too large with Y, La or Lu. Sm's empty 4f level may really lie below the conduction band, and narrow the gap.", "The gap in r²SCAN is usually too narrow, unless a real 4f level lies inside it."], "values": {"formation_energy_eV_per_atom": -0.423, "energy_above_hull_meV_per_atom": 0, "band_gap_eV": 2.04, "gap_is_direct": false, "least_direct_gap_eV": 2.26, "density_g_per_cm3": 5.8, "volume_Å3_per_atom": 7.71, "magnetic_order_without_4f_moments": "none", "dimensions_of_bonding": 3, "is_polar": false, "nearest_neighbours_Å": {"Co–H": 1.51, "Sm–H": 2.42}, "neighbours": {"Sm": "12 H at 2.42 Å and 6 Co at 3.14 Å", "Co": "6 H at 1.51 Å and 6 Sm at 3.14 Å [CoH₆ octahedron]", "H": "1 Co at 1.51 Å and 2 Sm at 2.42 Å"}, "lowest_mixture_of_other_formulas": [{"formula": "SmCoH4", "space_group": "Cmcm", "share_of_atoms": 0.75, "formation_energy_eV_per_atom": -0.537, "structure_is_from": "Alexandria"}, {"formula": "H2", "share_of_atoms": 0.25}], "energy_above_that_mixture_meV_per_atom": -20}, "structure": {"cell": {"a": 4.376, "c": 11.156}, "sites": [["Sm", "3a", 0, 0, 0], ["Co", "3b", 0, 0, 0.5], ["H", "18h", 0.1671, 0.8329, 0.2407]], "relaxed_in": "r²SCAN", "before_relaxation": {"source": "a calculated one from the Alexandria database", "space_group": "R-3m", "cell": {"a": 4.376, "c": 11.006}, "sites": [["Sm", "3a", 0, 0, 0], ["Co", "3b", 0, 0, 0.5], ["H", "18h", 0.1635, 0.8365, 0.2408]]}}, "notes_on_the_results": {"notes": ["Through its 12 H, Sm shares edges with 6 Sm and 6 Co. Through its 6 H, Co shares edges with 6 Sm.", "The formation energy is relative to rhombohedral Sm, ferromagnetic fcc Co (lower in r²SCAN than its usual form) and H₂ molecules.", "The relaxed crystal is itself among the listed phases, one from Alexandria.", "No moments survive from a start with parallel spins.", "The band gap is indirect, from Γ to the zone-boundary point k = (0, 0.5, 1). The least direct gap lies at a point near k = (0, 0.42, 0.83). Here k is in the reciprocal axes of the conventional cell."]}, "run_times": {"relaxation_and_ground_state": ["The learned potential PET-OMat, first guess at the structure, which DFT may not use (8 atoms): 13 s on 4 vCPUs (AMD EPYC).", "Our DFT code, r²SCAN single point, 2 runs (8 atoms): 9 s (196 k-points, spin-polarised) and 9 s (9×9×9 k-mesh) on 4 vCPUs (Intel Xeon).", "Our DFT code, r²SCAN relaxation (8 atoms, 196 k-points, 8 steps): 13 s on 4 vCPUs (Intel Xeon).", "Our DFT code, r²SCAN single point with band energies, 2 runs (8 atoms, 162 k-points): 7 s (bands at 21 k-points) and 9 s (bands at 112 k-points) on 4 vCPUs (Intel Xeon).", "Together these used 4.0 vCPU-minutes."]}}